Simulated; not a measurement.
{"material": "amorphous SiO₂/largely crystalline HfO₂ with an oxide layer of 50% Ge and 50% Rb, at 3.6×10¹⁴ cations/cm²", "family": "thinner and thicker dipole layers between amorphous silica and largely crystalline hafnia", "design": {"dopant": "Rb", "codopant": "Ge", "share": 50, "cations": 4}, "added_cations_1e14_per_cm2": {"Ge": 1.81, "Rb": 1.81}, "method": "Learned potentials made this structure. NEP89 quenched the two films, and PET-MAD relaxed them, and then, with every mass set to 25 u, melted the middle of the stack at 5000 K, held it at 3200 K for 4.5 ps, cooled it to 1400 K in 9 ps and then to 100 K, and relaxed it. r²SCAN at 500 eV (PAW, Γ point, dipole correction) then relaxed it for up to 12 steps, towards 0.12 eV/Å. Atoms tagged 0 stayed where the potentials put them, and those tagged 2 moved as one body. The undoped stacks' and crystalline oxides' values were calculated beforehand in the DFT code, with the same PAW files. A threshold shift is the vacuum step of a blank, which is the same stack with a layer of HfO₂, less this stack's. The blank's layer has as many cations as this one. What HSE06 adds to the blank is taken from a blank with eight. No cell was tested for whether bonds still join the silica to the hafnia.", "check_against_measurements": "At this dose the method failed its check. With La, Al and Y, mean shifts from the blank were 0.165 V off, where predicting no shift gives 0.166, though the three came out in the measured order. From the stack with no layer, which wasn't the check's zero, they were 0.05 V off. The measured values were interpolated or scaled from other doses, and the other elements and quantities are unchecked at this one. No measured shift was compared for Ge. No measured shift was compared for Rb.", "limits": "There is no silicon channel, gate metal or fixed charge, and the layer was put at the interface by hand. The potentials have no explicit long-range electrostatics. PET-MAD's energies favour large dipoles more than r²SCAN's do, so it probably exaggerates differences between layers. The slab's free faces can set its gap. The melt's height is fixed by an assumed volume for each oxide, which the added thickness mostly repeats.", "note": "This is one small glass. Its step scatters from glass to glass by 0.6 to 1.2 V, depending on the layer, so only the mean of many is a prediction. A state's shares are as the DFT code divides it among the atoms, and another division would give other shares.", "zero_of_the_shifts": "The blank only adds HfO₂ to HfO₂, which should shift nothing, yet its vacuum step lies 0.21 ± 0.05 V from that of the stack with no layer, for an unknown cause. So the zero of these shifts is unsure by about that much, and those from the blank were mostly more negative than the measured ones.", "threshold_shift_of_all_cells_V": {"mean": -0.811, "standard_error": 0.086, "cells": 125, "mean_from_the_stack_with_no_layer": -0.596}, "r2SCAN": {"vacuum_step_hafnia_less_silica_eV": 0.053, "slab_gap_eV": 4.012, "highest_filled_state_shares": {"O": 0.95, "Si": 0.0, "Hf": 0.04, "Rb": 0.0, "Ge": 0.0}, "lowest_empty_state_shares": {"O": 0.68, "Si": 0.28, "Hf": 0.01, "Rb": 0.02, "Ge": 0.01}, "threshold_shift_V": -1.382, "largest_force_left_eV_per_angstrom": 0.112, "dopants": {"Ge": {"effective_coordination_number": 3.97, "oxygen_bond_angstrom": 1.757, "share_of_its_oxygens_on_Si": 0.38, "share_of_its_oxygens_on_Hf": 0.62}, "Rb": {"effective_coordination_number": 5.83, "oxygen_bond_angstrom": 3.03, "share_of_its_oxygens_on_Si": 0.57, "share_of_its_oxygens_on_Hf": 0.5}}, "Si_O_Si_bridges": 46, "oxygens_on_one_Si": 4, "O_O_bonds": 0}, "structure_from_the_learned_potentials": {"cell_angstrom": [10.5, 10.5, 28.0], "elements": "O Si O O Si O O O Si O O O Si Si O O Si O O Si Si Si O O O O O O O Si Si O O Si O Si Si O Si O O O O O O O Si O O Si O Si O Si O Si O O O Si O O O Si O O Si Si O O O O O O Hf O O Hf O Hf O Hf O O Hf O O O O O O Hf O O Hf Hf O O Hf O Hf O O O O O O Hf Hf Hf O Hf O Hf Hf O Hf O O O O Hf O O O Hf Hf O O Hf O O O Hf O O Hf O O O Hf O O O O Rb Rb O Ge Ge O O O", "tags": "111010011110011110000000011011011100110100001000111110100110100100001011222122221211212122112121111122112111112221121122112212211222121112221221111111111", "positions_angstrom": [[0.369, 7.828, 12.455], [9.483, 8.63, 12.275], [5.927, 6.111, 9.242], [5.727, 4.44, 7.412], [4.296, 7.895, 11.928], [9.86, 3.636, 6.013], [4.069, 10.345, 7.751], [7.461, 7.532, 10.328], [2.998, 10.262, 13.637], [8.877, 5.898, 17.204], [7.543, 5.21, 11.826], [3.89, 1.062, 5.409], [5.192, 7.603, 6.197], [7.191, 2.222, 9.864], [1.011, 4.557, 9.746], [3.305, 5.662, 9.116], [1.715, 5.907, 9.223], [2.062, 2.992, 5.761], [9.553, 6.292, 6.17], [6.739, 4.906, 8.57], [4.602, 10.347, 6.206], [10.162, 10.208, 6.638], [0.714, 2.523, 7.949], [4.682, 3.587, 5.324], [3.867, 2.398, 7.667], [8.269, 7.623, 12.705], [2.305, 0.583, 12.361], [0.279, 1.008, 5.841], [8.713, 1.965, 9.242], [8.41, 8.541, 9.492], [3.622, 2.554, 6.048], [1.462, 7.063, 10.32], [6.789, 3.756, 9.643], [7.216, 6.812, 11.774], [6.201, 0.14, 6.373], [4.479, 6.776, 9.04], [1.498, 6.85, 11.922], [0.639, 1.283, 10.316], [4.22, 1.172, 8.693], [3.247, 1.221, 9.976], [7.399, 4.626, 5.436], [4.439, 8.884, 5.499], [8.222, 4.952, 7.884], [5.248, 6.187, 5.402], [5.834, 1.376, 9.336], [1.017, 6.368, 7.878], [5.783, 4.693, 5.82], [9.318, 7.638, 8.506], [1.07, 5.324, 12.309], [0.759, 4.113, 11.272], [4.14, 9.312, 12.751], [2.066, 1.473, 11.068], [9.56, 9.79, 13.374], [8.778, 4.847, 6.337], [1.897, 3.004, 11.633], [7.301, 9.563, 6.876], [8.658, 9.953, 6.097], [1.834, 9.275, 14.2], [3.015, 7.022, 12.442], [10.303, 7.266, 7.262], [7.438, 2.396, 11.518], [10.142, 0.188, 8.193], [4.367, 7.405, 7.567], [8.26, 3.743, 12.095], [7.586, 9.566, 8.479], [0.325, 8.695, 6.608], [10.347, 1.604, 8.96], [0.586, 2.57, 6.333], [9.716, 3.691, 11.356], [6.732, 8.081, 6.474], [9.246, 9.218, 10.744], [4.284, 7.873, 10.268], [8.785, 9.437, 20.661], [5.285, 6.714, 20.86], [1.786, 8.188, 22.246], [10.445, 8.129, 18.577], [3.527, 1.792, 22.67], [0.032, 0.352, 21.14], [5.278, 4.184, 20.664], [0.032, 5.6, 21.147], [7.214, 1.985, 15.376], [5.287, 8.187, 22.251], [3.456, 5.282, 19.068], [8.626, 3.56, 13.64], [7.033, 0.35, 21.147], [3.628, 8.024, 18.937], [7.031, 1.79, 22.675], [7.178, 2.867, 18.462], [0.035, 9.483, 22.613], [1.783, 6.713, 20.858], [7.132, 4.995, 15.54], [8.909, 4.189, 18.459], [1.782, 1.464, 20.854], [10.161, 8.239, 15.734], [8.779, 2.936, 22.251], [1.851, 9.203, 18.565], [3.572, 0.055, 18.932], [5.121, 2.449, 17.0], [6.84, 1.295, 17.223], [7.305, 8.104, 18.166], [1.78, 2.936, 22.247], [7.038, 9.483, 22.623], [1.788, 5.342, 16.972], [10.466, 2.85, 18.698], [3.535, 7.044, 22.67], [5.026, 5.159, 17.098], [3.589, 0.722, 14.766], [5.208, 3.796, 18.541], [0.117, 1.349, 17.205], [3.524, 6.576, 17.515], [0.032, 1.789, 22.671], [3.533, 5.601, 21.145], [8.784, 6.714, 20.859], [3.492, 1.236, 17.194], [1.753, 3.916, 18.507], [8.782, 1.467, 20.858], [0.214, 6.789, 17.129], [0.079, 0.124, 19.003], [3.537, 9.486, 22.622], [0.036, 7.041, 22.674], [1.832, 2.532, 16.92], [8.793, 9.406, 18.592], [5.29, 9.434, 20.665], [5.283, 1.463, 20.861], [6.958, 5.343, 18.918], [8.786, 8.187, 22.248], [7.032, 5.599, 21.148], [0.113, 5.38, 18.989], [2.013, 7.843, 17.033], [3.532, 0.35, 21.144], [7.023, 4.232, 22.625], [1.789, 9.435, 20.66], [1.762, 0.026, 17.098], [5.279, 2.938, 22.25], [6.97, 0.028, 19.049], [3.455, 2.737, 18.788], [5.376, 9.097, 18.481], [8.774, 4.186, 20.667], [7.037, 7.04, 22.676], [1.78, 4.185, 20.664], [6.797, 6.275, 17.109], [0.025, 4.232, 22.621], [3.528, 4.235, 22.622], [5.202, 7.633, 16.942], [8.718, 0.33, 17.181], [2.019, 3.423, 14.447], [6.665, 0.194, 13.478], [5.308, 10.433, 16.998], [0.196, 9.633, 14.784], [8.018, 3.528, 15.291], [0.075, 0.795, 15.262], [5.712, 7.165, 12.304], [9.275, 3.267, 16.541]]}, "structure_after_r2SCAN": {"cell_angstrom": [10.5, 10.5, 28.0], "elements": "O Si O O Si O O O Si O O O Si Si O O Si O O Si Si Si O O O O O O O Si Si O O Si O Si Si O Si O O O O O O O Si O O Si O Si O Si O Si O O O Si O O O Si O O Si Si O O O O O O Hf O O Hf O Hf O Hf O O Hf O O O O O O Hf O O Hf Hf O O Hf O Hf O O O O O O Hf Hf Hf O Hf O Hf Hf O Hf O O O O Hf O O O Hf Hf O O Hf O O O Hf O O Hf O O O Hf O O O O Rb Rb O Ge Ge O O O", "tags": "111010011110011110000000011011011100110100001000111110100110100100001011222122221211212122112121111122112111112221121122112212211222121112221221111111111", "positions_angstrom": [[0.37, 7.787, 12.456], [9.502, 8.621, 12.258], [5.932, 6.114, 9.233], [5.727, 4.44, 7.412], [4.312, 7.854, 11.91], [9.86, 3.636, 6.013], [4.069, 10.345, 7.751], [7.443, 7.553, 10.319], [3.057, 10.256, 13.55], [9.103, 5.98, 16.924], [7.58, 5.209, 11.745], [3.89, 1.062, 5.409], [5.192, 7.603, 6.197], [7.195, 2.208, 9.847], [1.133, 4.515, 9.732], [3.325, 5.656, 9.087], [1.737, 5.896, 9.213], [2.062, 2.992, 5.761], [9.553, 6.292, 6.17], [6.739, 4.906, 8.57], [4.602, 10.347, 6.206], [10.162, 10.208, 6.638], [0.714, 2.523, 7.949], [4.682, 3.587, 5.324], [3.867, 2.398, 7.667], [8.265, 7.636, 12.693], [2.325, 0.499, 12.27], [0.279, 1.008, 5.841], [8.7, 1.951, 9.189], [8.413, 8.543, 9.489], [3.622, 2.554, 6.048], [1.47, 7.045, 10.314], [6.77, 3.736, 9.616], [7.234, 6.8, 11.754], [6.201, 0.14, 6.373], [4.479, 6.776, 9.04], [1.503, 6.82, 11.916], [0.628, 1.281, 10.314], [4.22, 1.172, 8.693], [3.234, 1.248, 9.95], [7.399, 4.626, 5.436], [4.439, 8.884, 5.499], [8.222, 4.952, 7.884], [5.248, 6.187, 5.402], [5.83, 1.363, 9.324], [1.017, 6.368, 7.878], [5.783, 4.693, 5.82], [9.318, 7.638, 8.506], [1.079, 5.295, 12.288], [0.792, 4.084, 11.249], [4.186, 9.272, 12.698], [2.059, 1.462, 11.055], [9.591, 9.811, 13.31], [8.778, 4.847, 6.337], [1.906, 2.971, 11.666], [7.301, 9.563, 6.876], [8.658, 9.953, 6.097], [1.9, 9.275, 14.124], [3.032, 6.974, 12.428], [10.303, 7.266, 7.262], [7.484, 2.404, 11.483], [10.142, 0.188, 8.193], [4.367, 7.405, 7.567], [8.346, 3.754, 11.972], [7.586, 9.566, 8.479], [0.325, 8.695, 6.608], [10.347, 1.604, 8.96], [0.586, 2.57, 6.333], [9.736, 3.724, 11.12], [6.732, 8.081, 6.474], [9.274, 9.195, 10.723], [4.285, 7.866, 10.257], [9.029, 9.539, 20.357], [5.529, 6.816, 20.556], [2.03, 8.29, 21.942], [10.705, 8.209, 18.413], [3.771, 1.895, 22.366], [0.276, 0.454, 20.836], [5.522, 4.287, 20.359], [0.276, 5.703, 20.843], [7.392, 2.078, 15.094], [5.531, 8.29, 21.946], [3.709, 5.391, 18.757], [8.914, 3.648, 13.451], [7.277, 0.452, 20.843], [3.868, 8.136, 18.63], [7.275, 1.892, 22.371], [7.395, 2.996, 18.197], [0.279, 9.586, 22.309], [2.027, 6.816, 20.554], [7.351, 5.073, 15.254], [9.128, 4.287, 18.185], [2.026, 1.566, 20.55], [10.185, 8.476, 15.75], [9.023, 3.039, 21.947], [2.073, 9.316, 18.282], [3.83, 0.151, 18.621], [5.343, 2.564, 16.718], [7.081, 1.418, 16.981], [7.541, 8.212, 17.849], [2.024, 3.038, 21.943], [7.282, 9.586, 22.319], [2.038, 5.46, 16.683], [10.72, 2.977, 18.421], [3.779, 7.146, 22.366], [5.239, 5.276, 16.771], [3.746, 0.752, 14.586], [5.421, 3.928, 18.245], [0.353, 1.501, 16.922], [3.754, 6.71, 17.218], [0.276, 1.891, 22.367], [3.777, 5.703, 20.841], [9.028, 6.817, 20.555], [3.714, 1.338, 16.913], [2.005, 4.024, 18.206], [9.026, 1.569, 20.554], [0.435, 6.867, 16.967], [0.308, 0.231, 18.69], [3.781, 9.588, 22.317], [0.28, 7.144, 22.37], [2.084, 2.669, 16.59], [9.057, 9.494, 18.263], [5.534, 9.537, 20.361], [5.527, 1.565, 20.557], [7.168, 5.464, 18.603], [9.03, 8.29, 21.944], [7.276, 5.702, 20.844], [0.362, 5.496, 18.682], [2.199, 7.954, 16.761], [3.776, 0.452, 20.84], [7.267, 4.334, 22.32], [2.033, 9.537, 20.356], [1.982, 0.154, 16.828], [5.523, 3.04, 21.945], [7.216, 0.123, 18.741], [3.68, 2.841, 18.502], [5.622, 9.208, 18.179], [9.018, 4.289, 20.362], [7.281, 7.142, 22.371], [2.024, 4.287, 20.36], [7.028, 6.391, 16.803], [0.269, 4.334, 22.316], [3.772, 4.337, 22.317], [5.433, 7.76, 16.617], [8.95, 0.473, 16.897], [3.135, 3.795, 14.266], [6.661, -0.095, 13.722], [5.577, 10.541, 16.684], [0.275, 9.748, 14.685], [8.236, 3.596, 15.061], [0.272, 0.945, 14.982], [5.714, 7.094, 12.281], [9.472, 3.331, 16.309]]}, "run_times": ["melt and quench of 2 cells with the learned potential PET-MAD, 64 runs (153 atoms): 1,929 to 5,661 s each on 4 vCPUs (AMD EPYC, Intel Xeon).", "r²SCAN relaxation, 128 runs (153 atoms): 96 to 841 s each on 16 vCPUs (AMD EPYC, Intel Xeon).", "HSE06 single point, 4 runs (153 atoms): 446 to 728 s each on 16 vCPUs (AMD EPYC, Intel Xeon)."]}